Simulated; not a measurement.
{"material": "amorphous Fe₅₄Co₂₀P₁₇B₉", "nominal_atomic_percent": {"B": 9.0, "Co": 20.0, "Fe": 54.0, "P": 17.0}, "how_its_cells_were_made": "The learned potential PET-OMat-S 1.0 cooled 4 melts of about 100 atoms (starting temperature 2500 to 2800 K) at 68 to 77 K/ps, with its pressure corrected to DFT's, to 45% of their starting temperature, and then to 300 K in a few ps. VASP, in r²SCAN at one k-point, with collinear spin from a ferromagnetic start, then relaxed each glass's atoms and volume at 0 K. So fast a quench leaves more disorder than a real glass has, and the composition may really crystallise or unmix.", "cell": "Number 3 of 4. One cell's values scatter about the glass's.", "atoms_in_the_cell": {"B": 9, "Co": 20, "Fe": 54, "P": 17}, "structure": {"method": "A learned potential's quench, relaxed in r²SCAN by VASP.", "cubic_cell_side_angstrom": 10.328, "positions_angstrom": {"B": [[2.75, 1.31, 6.72], [8.25, 5.67, 7.69], [5.15, 0.98, 3.4], [7.75, 8.38, 0.45], [4.74, 9.54, 5.85], [9.98, 6.02, 7.96], [2.88, 3.1, 3.15], [6.7, 1.96, 0.95], [9.42, 0.64, 0.81]], "Co": [[1.18, 2.38, 7.35], [9.24, 6.52, 6.03], [9.71, 9.08, 0.22], [7.45, 0.06, 0.47], [1.79, 9.27, 0.0], [6.65, 8.81, 8.91], [2.2, 0.05, 8.13], [4.21, 9.72, 9.7], [4.19, 9.59, 3.99], [1.99, 2.06, 4.87], [8.83, 4.75, 1.82], [4.91, 3.05, 3.34], [9.33, 4.49, 4.56], [5.84, 1.72, 9.45], [0.63, 3.73, 9.5], [3.35, 7.12, 4.37], [7.16, 7.4, 6.81], [6.12, 2.27, 6.79], [8.97, 0.27, 8.86], [10.04, 2.58, 1.81]], "Fe": [[7.13, 4.95, 6.08], [0.76, 5.26, 1.18], [5.82, 7.89, 4.96], [0.8, 0.34, 2.09], [3.24, 1.22, 2.74], [9.17, 6.91, 0.95], [6.78, 3.95, 0.17], [5.49, 5.61, 3.9], [3.35, 4.87, 2.15], [9.83, 6.56, 3.29], [2.96, 7.01, 0.6], [0.75, 6.86, 9.6], [4.92, 5.86, 6.23], [7.51, 3.58, 8.2], [3.7, 5.67, 8.28], [0.73, 7.7, 7.0], [4.69, 5.26, 0.02], [0.32, 8.59, 4.54], [8.99, 9.03, 2.44], [0.71, 1.19, 9.95], [8.51, 2.37, 0.08], [7.18, 7.28, 2.53], [0.89, 7.99, 1.79], [5.72, 8.61, 0.98], [8.71, 7.54, 8.74], [3.13, 2.14, 8.99], [6.69, 9.93, 6.02], [1.09, 6.01, 5.15], [6.82, 1.53, 4.46], [4.47, 2.93, 0.83], [2.72, 8.04, 8.49], [6.62, 9.71, 3.25], [1.5, 5.06, 7.63], [4.36, 1.39, 5.27], [8.22, 8.18, 4.64], [9.58, 4.15, 7.06], [3.16, 4.55, 4.72], [9.84, 2.08, 4.22], [5.23, 0.58, 1.43], [1.0, 4.06, 3.27], [8.89, 5.08, 9.67], [4.86, 8.08, 7.31], [6.87, 6.49, 0.29], [7.29, 3.21, 2.63], [2.76, 9.15, 6.06], [9.01, 9.13, 6.79], [0.64, 0.29, 6.11], [3.22, 9.11, 1.87], [8.24, 1.08, 2.47], [8.64, 1.32, 6.58], [4.57, 0.41, 7.52], [6.3, 5.82, 8.4], [2.0, 2.83, 1.19], [3.53, 3.32, 6.85]], "P": [[2.48, 4.77, 10.11], [8.72, 0.03, 4.61], [8.03, 3.08, 5.5], [5.27, 3.75, 5.33], [7.73, 5.95, 4.23], [7.0, 0.55, 8.06], [5.68, 4.8, 1.92], [9.56, 2.34, 8.42], [0.99, 3.82, 5.64], [4.92, 7.75, 2.91], [0.36, 9.23, 8.57], [2.03, 10.2, 4.06], [4.87, 7.42, 9.52], [5.12, 3.65, 8.64], [2.91, 0.8, 0.56], [1.83, 6.32, 3.0], [2.8, 6.76, 6.48]]}}, "density": {"method": "The volume that VASP's r²SCAN gave after the learned potential's quench.", "known_error": "Against 31 measured amorphous metals it was 3% high on average, and its root-mean-square error in a change was 9%.", "g_per_cm3": 7.26}}